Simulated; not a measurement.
{"property": "migration barrier of a dopant or an impurity", "host": "GaAs", "host_structure": "zinc-blende", "guest": "H", "defect": "interstitial H", "charge": 1, "unpaired_electrons": 0, "choice_of_charge": "A rough first look in r²SCAN tried the charges +1 and −1. This one was taken as the lowest of those over part of the gap. It needn't be the stable one at a given Fermi level.", "definition": "The highest point of the lowest path that was found on which the guest can travel without end in at least one direction, counted from the defect's lowest form (a form is a relaxed local minimum), at a fixed charge and spin. As for diffusion in equilibrium, the path needn't pass through that form, though a guest that starts there has to get out of it first. The guest may take a host atom's site while that atom stays beside it (within 3.3 Å for the lowest form, unless the path has a lower one, and about 4.7 Å on the way, or 0.3 Å more in the larger cell). It leaves out the energy to form the defect, and any trapping at others.", "method": "Plane-wave PAW DFT in our DFT code, on the host's r²SCAN lattice, with the supercell fixed and all atoms free. Forms were relaxed from many starts and joined by climbing-image elastic bands, in r²SCAN at 420 eV, in 64 sites with 2×2×2 k-points. The search then went on from its low forms and hops in 216 sites with one mean-value k-point. In all it took 78 relaxations and 34 bands in r²SCAN. r²SCAN's barrier is from single points on the deciding structures, at 520 eV with 2×2×2 k-points. HSE06's adds to each of those the change from r²SCAN to HSE06 in the 64-site cell, where both relaxed the forms and the bands. HSE06 had no search of its own. The barrier has no spin polarisation. Single points at 420 eV, with the searches' k-points, then tested the lowest form and the highest saddle against r²SCAN's triplet and, if that lay under 2.5 eV above, against a start with opposite spins. Warnings about magnetism can come from those. A charged cell has a uniform background, and no correction, which would nearly cancel in a barrier. There is no zero-point, thermal, spin–orbit or added dispersion term.", "known_errors": "Against measured barriers of interstitials, r²SCAN missed 13 in covalent semiconductors, mostly silicon, by 0.11 eV on average (at worst 0.75 too low); 5 of H, Li and He in TiO₂, SnO₂ and In₂O₃ by 0.42 eV on average (at worst 1.15 too low); and 10 loosely measured ones, most in nitrides, by 0.43 eV on average (at worst 1.15 too low). HSE06 did about as well. None was of a halogen or in HfO₂, ZrO₂ or Al₂O₃, and a measured barrier can include trapping or be along a harder direction. The search can miss a lower form or path. A second one, with other random starts and twice the effort, moved 3 of 97 barriers by over 0.1 eV. VASP, on the same structures, came within 0.02 eV of 18 r²SCAN barriers of closed-shell defects in hosts with a gap, on average, and 0.11 at worst.", "migration_barrier_eV": {"r2SCAN": 0.67, "HSE06": 0.69}, "r2SCAN_barrier_is_for_travel": "in all three dimensions", "directions": {"about": "These are r²SCAN's as relaxed, and those by extent count from form A. Directions and planes are in the conventional cell, and stand for their equivalents, which together may span more dimensions than one path does. All but the lowest had a lighter search, and so are upper bounds.", "r2SCAN_barriers_by_extent_of_travel_eV": {"in all three dimensions": 0.66}}, "path": {"about": "Structures and energies here are r²SCAN's as relaxed, before the final single points, and energies count from form A. A letter stands for all of a form's copies by symmetry, and a hop may be taken either way. Up to five of the lowest forms are listed, with those on the path. Other atoms than those named may lie well off their sites.", "forms": {"A": {"r2SCAN_energy_eV": 0.0, "is": "H between the sites. Nearest to the guest are 1 As at 1.54 Å and 1 Ga at 1.85 Å."}, "B": {"r2SCAN_energy_eV": 0.52, "is": "H between the sites. Nearest to the guest are 1 As at 1.52 Å."}}, "hops": [{"hop": 1, "between": ["A", "A"], "largest_moves": "H by 2.1 Å", "r2SCAN_energies_along_it_eV": [0.02, 0.06, 0.26, 0.66, 0.26, 0.04, 0.0], "is_the_highest": true}, {"hop": 2, "between": ["A", "A"], "largest_moves": "H by 1.9 Å", "r2SCAN_energies_along_it_eV": [0.0, 0.04, 0.19, 0.43, 0.24, 0.03, 0.0]}], "a_sequence_of_hops_that_repeats": [1, 2], "at_the_highest_saddle": "Nearest to the guest are 1 Ga at 1.77 Å and 2 As at 1.95 to 1.96 Å."}, "r2SCAN_as_relaxed_by_sites_in_the_supercell_eV": {"64": 0.66, "216": 0.66, "64, for the larger cell's form and saddle": 0.66}, "structures": {"about": "The cells are the host's r²SCAN ones. The atoms are those within 4.5 Å of the guest, in Å from it, as r²SCAN relaxed them. The saddle needn't lie beside the lowest form.", "space_group": "F-43m (216)", "conventional_cell_ang": [[5.667, 0.0, 0.0], [0.0, 5.667, 0.0], [0.0, 0.0, 5.667]], "supercell_ang": [[0.0, 0.0, 17.001], [17.001, 0.0, 0.0], [0.0, 17.001, 0.0]], "lowest_form": ["H 0.00 0.00 0.00", "As -0.89 -0.90 -0.87", "Ga 1.06 1.05 1.08", "Ga -2.17 0.78 -2.15", "Ga 0.79 -2.18 -2.14", "Ga -2.17 -2.17 0.82", "As 2.22 2.22 -0.67", "As -0.69 2.21 2.25", "As 2.22 -0.70 2.25", "As -0.66 2.16 -3.48", "As 2.17 -0.67 -3.48", "As -3.51 2.16 -0.64", "As 2.17 -3.52 -0.64", "As -3.51 -0.67 2.20", "As -0.66 -3.52 2.20", "Ga 0.73 3.60 -2.06", "Ga 3.61 0.72 -2.06", "Ga -2.09 3.60 0.75", "Ga 3.61 -2.09 0.75", "Ga -2.09 0.72 3.63", "Ga 0.73 -2.10 3.63"], "highest_saddle": ["H 0.00 0.00 0.00", "Ga -1.77 0.00 0.00", "As -0.02 1.38 -1.38", "As -0.02 -1.39 1.39", "Ga 1.39 -0.04 -2.85", "Ga 1.39 2.85 0.04", "Ga 1.39 -2.86 -0.03", "Ga 1.39 0.03 2.86", "As 2.80 -1.43 -1.42", "As 2.80 1.42 1.43", "As -2.95 -1.48 -1.47", "As -2.95 1.47 1.48", "Ga 4.21 0.00 0.00", "Ga -1.52 2.83 -2.83", "Ga -1.52 -2.84 2.84", "Ga -1.45 -2.86 -2.86", "Ga -1.45 2.86 2.87", "As -0.05 -1.42 -4.26", "As -0.05 4.26 1.42", "As -0.05 -4.27 -1.42", "As -0.05 1.42 4.27"]}, "warnings_in_any_run_including_those_set_aside": {"cutoff_below_recommended": "The cutoff of 420 eV is below the recommended 500 eV.", "barrier_in_doubt": "The path is highest at an end point, so it has no barrier, to the accuracy of force_tolerance.", "neb_end_point": "The last end point is at least 0.453 eV higher than another geometry on the same side of the energy maximum, so the barrier from this end point is underestimated.", "lost_moment": "An atom or the cell lost its initial magnetic moment."}, "run_times": ["a first look at one charge, with several r²SCAN relaxations side by side, in our DFT code (65 atoms): 638 s on 16 vCPUs (AMD EPYC).", "a stretch of the search, which is many r²SCAN relaxations and elastic bands, in our DFT code, 3 runs (65 atoms): 3,469 to 6,544 s each on 16 vCPUs (AMD EPYC).", "r²SCAN single point, in our DFT code, 2 runs (65 atoms): 70 s each on 16 vCPUs (AMD EPYC).", "a stretch of the search, which is many r²SCAN relaxations and elastic bands, in our DFT code (217 atoms): 2,841 s on 32 vCPUs (AMD EPYC).", "r²SCAN single point, at the higher cutoff and on the finer mesh, in our DFT code, 2 runs (217 atoms): 516 to 551 s each on 16 vCPUs (AMD EPYC).", "relaxations in r²SCAN and then in HSE06, in our DFT code (65 atoms): 328 s on 16 vCPUs (AMD EPYC).", "elastic bands in r²SCAN and then in HSE06, with their ends' relaxations, in our DFT code (65 atoms): 1,340 s on 16 vCPUs (AMD EPYC).", "HSE06 single point, in our DFT code (65 atoms): 259 s on 16 vCPUs (AMD EPYC).", "r²SCAN single points that test a closed shell against spin-polarised states, in our DFT code (217 atoms): 798 s on 32 vCPUs (AMD EPYC).", "r²SCAN and HSE06 single points that test a closed shell against spin-polarised states, in our DFT code, 2 runs (65 atoms): 1,606 to 1,940 s each on 16 vCPUs (AMD EPYC)."]}